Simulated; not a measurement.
{"formula": "Sc3MnZn2", "space_group": "P4/mmm", "property": "Bader charges", "method": {"name": "r²SCAN, with Bader's analysis of the density", "program": "our DFT code", "known_error": "In our tests on over 100 crystals, our DFT code's and VASP's mean charges of an element differed by 0.01 e in the median, and by about 0.3 e at most, in perchlorates, where our DFT code's match a calculation with all the electrons."}, "notes": ["Sites are numbered by element in the order of the structure's list, and are given only where an element's atoms differ by 0.05 e or more.", "A Bader charge is not an oxidation state: in a salt it's usually smaller, and in an alloy it also counts how the atoms share the space.", "Our own script averages the atoms' charges, and gives any maximum of the density on a bond between two like atoms of a non-metal or metalloid to those atoms.", "Electrons between the atoms, as in an electride, count as an atom's unless the density has a maximum there.", "The remaining notes are on the crystal's structure and ground state.", "r²SCAN can give a metal moments that are too large, or that the real one lacks, and can choose the wrong order."], "caution": "The crystal's structure or ground state is in some doubt; see the notes after the results.", "structure": {"cell": {"a": 3.354, "c": 10.027}, "sites": [["Sc", "1a", 0, 0, 0], ["Sc", "2g", 0, 0, 0.3316], ["Mn", "1d", 0.5, 0.5, 0.5], ["Zn", "2h", 0.5, 0.5, 0.1663]], "relaxed_in": "r²SCAN", "starting_structure": "a calculated one from the Alexandria database"}, "values": {"mean_charges_e": {"Sc": 1.39, "Mn": -1.31, "Zn": -1.43}, "charges_of_unlike_sites_e": {"Sc1": 1.45, "Sc2": 1.36}, "mean_basin_volumes_Å3": {"Sc": 12.6, "Mn": 25.4, "Zn": 24.8}}, "ground_state": {"method": "r²SCAN", "program": "our DFT code", "energy_above_hull_meV_per_atom": 30, "magnetic_order": "antiferromagnetic", "kind_of_order_is_decided_in_this_method": false}, "notes_on_the_results": {"notes": ["The remaining notes are on the crystal's structure and ground state.", "The magnetic order is undecided, since the lowest states are too close to rank with confidence."]}, "run_times": {"this_property": ["Our DFT code, r²SCAN single point with Bader charges (12 atoms, 484 k-points, spin-polarised): 22 s on 16 vCPUs (AMD EPYC)."]}}